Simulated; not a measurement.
{"formula": "Hf2GaAl", "space_group": "P2_1/m", "property": "optical response and colour of a metal", "method": {"name": "r²SCAN", "program": "dft", "known_error": "In our tests on 21 metals, its reflectance near 633 nm missed the measured one by 4 percentage points in the median, but by 19 to 28 in copper, TiN and AuAl₂, and in an earlier test by 38 in VN."}, "notes": ["The spectrum is that of independent particles, without local fields or spin–orbit coupling. The free electrons' damping isn't calculated, but taken as 0.1 eV. The transitions between bands are smeared by 0.1 eV, and their lifetimes, which would smooth peaks and dips, are left out.", "A reflectance is a flat surface's at normal incidence, and the colour is that of its mirror reflection in daylight. They and ε are means over polarisations. The film is free-standing and has that mean ε, and the sunlight is AM1.5G. The sphere is far smaller than the wavelength, and a value for a range is a mean over photon energy.", "The lowest plasmon is taken as the first energy at which ε₁ rises through zero with an ε₂ under 2, or under 5 if that zero is sharp. The strongest peak of energy loss can lie far higher. Over 8 eV ε₁ often grazes zero, so the plasmon can be many eV wide, and another zero could have counted. Its energy hasn't been tested against measurement."], "values": {"unscreened_plasma_energy_of_free_electrons_eV": 4.86, "least_unscreened_plasma_energy_over_polarisations_eV": 3.73, "polarisation_of_plasmon_and_onset": "in the direction in which the crystal conducts best", "lowest_plasmon_eV": 17.08, "interband_onset_eV": null, "reflectance_percent": {"450 nm": 44, "550 nm": 47, "633 nm": 49, "650 nm": 49}, "permittivity_at_633_nm": {"ε1": 3.8, "ε2": 15}, "interband_ε2": {"0.5 eV": 30, "0.75 eV": 21, "1 eV": 18, "1.25 eV": 16, "1.5 eV": 15, "2 eV": 15, "3 eV": 12, "5 eV": 13}, "colour_CIELAB": {"L*": 74, "a*": 1, "b*": 4, "C*": 4}, "sunlight_absorbed_by_an_opaque_piece_percent": 47, "daylight_through_a_10_nm_film_percent": 30, "width_of_hyperbolic_range_eV": 0.0, "absorption_of_a_small_sphere_in_water_um2_per_um3": {"400 to 700 nm": 15, "700 to 1350 nm": 6.5}, "mean_interband_ε2_from_800_to_2500_nm": 19}, "structure": {"cell": {"a": 5.597, "b": 4.149, "c": 6.671, "beta": 107.28}, "sites": [["Hf", "2e", 0.1771, 0.25, 0.4186], ["Hf", "2e", 0.1773, 0.25, 0.9204], ["Ga", "2e", 0.6441, 0.25, 0.7866], ["Al", "2e", 0.6433, 0.25, 0.2849]], "relaxed_in": "r²SCAN", "starting_structure": "a calculated one from the Alexandria database"}, "ground_state": {"method": "r²SCAN", "program": "dft", "energy_above_hull_meV_per_atom": 39, "magnetic_order": "none"}, "notes_on_the_results": {"notes": ["The free electrons' plasma energy is 4.86 eV (6.4 at 3° from c, 4.1 along b and 3.7 nearly perpendicular to the bc plane). The plasmon is given for light polarised in the direction in which the crystal conducts best. That polarisation's ε₁ first rises through zero at 2.73 eV, but with an ε₂ of 10 that is too damped to count as a plasmon. The lowest zero that is sharp, or has little loss, is the plasmon at 17.08 eV.", "For light polarised in the direction in which the crystal conducts best, the ε₂ of the transitions between bands is already over 1 at 0.3 eV, the lowest energy that is looked at, so no onset is given. A clear window, in which it stays under 1 just above the plasmon, is looked for only where the plasmon lies under 5 eV.", "At 633 nm, by axis, ε is −4.4 + 14i along c, 2.2 + 13i perpendicular to the bc plane and 14 + 19i along b. Depending on the polarisation, the reflectance runs from 44 to 55%, a contrast of 12 points by the unrounded values.", "The absorption of a small sphere of it in water has no strong, clear peak between 0.5 and 5 eV, but rises to 41 μm² per μm³ by 5 eV. The sphere's plasmon needs ε₁ near −3.5 and a small ε₂.", "From 1.09 eV to 2.73 eV, ε₁ is negative for one polarisation and positive for another, and that is the widest of several such stretches. But to count as hyperbolic it has to be larger in size than ε₂ in both, and no such range is 0.05 eV wide. Within that stretch it comes nearest at 1.48 eV, where ε is −12 + 18i along c and 10 + 12i along b."]}, "run_times": {"this_property": ["r²SCAN single point with independent-particle optics (8 atoms, 420 k-points, 210-point k-mesh for the optics, 134 bands, k·p interpolation between the k-points): 75 s on 4 vCPUs (AMD EPYC)."]}}